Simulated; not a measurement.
{"formula": "Cs2PdSe8", "space_group": "I4_1/acd", "property": "the gap and the moments in a hybrid functional", "method": {"name": "a hybrid functional, starting from the crystal as relaxed in r²SCAN+rVV10", "program": "dft", "settings": {"hybrid": "r2SCANh"}, "run_in": "r²SCANh", "as_run": ["The DFT code calculated the crystal as relaxed in r²SCAN+rVV10, with no atom moved, in r²SCANh, which has 10% exact exchange at every range, with the rest of exchange and correlation from r²SCAN."], "in_general": "Bands and any moments are made self-consistent in the hybrid from the ground state's magnetic order, with atoms held and without spin–orbit coupling. The less a crystal screens, the more exact exchange it needs. In our tests against 125 nonmagnetic solids' measured gaps, HSE06 was mostly nearer where PBE0 gave under 5 eV, which averaged 0.5 too wide. PBE0 was nearer above. Beyond 6.5 eV both fell short. The DFT code gives the levels and the moments, and our own scripts find the band edges among them."}, "notes": ["The DFT code calculated the crystal as relaxed in r²SCAN+rVV10, with no atom moved, in r²SCANh, which has 10% exact exchange at every range, with the rest of exchange and correlation from r²SCAN."], "structure": {"origin_choice": 2, "cell": {"a": 15.015, "c": 12.819}, "sites": [["Cs", "16f", 0.1164, 0.3664, 0.125], ["Pd", "8a", 0, 0.25, 0.375], ["Se", "32g", 0.0295, 0.0902, 0.8856], ["Se", "32g", 0.0953, 0.0031, 0.343]], "relaxed_in": "r²SCAN+rVV10", "starting_structure": "a calculated one from the Materials Project"}, "values": {"band_gap_by_r²SCANh_in_eV": 1.98}, "notes_on_the_results": {"notes": ["Band gap (r²SCANh): 1.98 eV, direct, at a point near k = (1, 0, 0.07). r²SCAN+rVV10's own gap is 1.37 eV, and direct. Here k is in the reciprocal axes of the conventional cell."]}, "run_times": {"this_calculation": ["r²SCANh single point with band energies (44 atoms, 4 k-points, bands at 1 k-point): 70 s on 32 vCPUs (AMD EPYC)."]}}